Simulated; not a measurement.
{"formula": "C10H16N2O7", "space_group": "P1", "property": "point defect", "of": {"defect": "S on O's site", "site": ["O", "1a", 0.3911, 0.1662, 0.5035]}, "method": {"name": "r²SCAN+rVV10 supercell at one k-point, searched from several starting structures in PBEsol, corrected for its size, and set against HSE06's band edges", "program": "VASP 6.6.1, with our DFT code for the band edges and the permittivity, and pydefect 0.10.1 for the correction"}, "notes": ["An electron that might trap itself beside it wasn't sought. Only the nearest neighbours are listed, so longer bonds may be left out.", "The remaining notes are on the crystal's structure and ground state.", "The gap in r²SCAN+rVV10 is typically 20 to 30% too narrow, by our tests."], "caution": "Some of these results are doubtful; see the notes after them.", "values": {"stable_charges": null, "transition_levels": null, "formation_energy_with_fermi_level_at_valence_band_top_eV": null, "formation_energy_with_fermi_level_in_mid_gap_eV": null}, "structure": {"cell": {"a": 7.121, "b": 9.781, "c": 10.53, "alpha": 117.76, "beta": 105.8, "gamma": 91.56}, "sites": [["C", "1a", 0, 0, 0], ["C", "1a", 0.0159, 0.8305, 0.9288], ["C", "1a", 0.0581, 0.7562, 0.0138], ["C", "1a", 0.0772, 0.5965, 0.9465], ["C", "1a", 0.0929, 0.0966, 0.6962], ["C", "1a", 0.1094, 0.0901, 0.5514], ["C", "1a", 0.2425, 0.3869, 0.3427], ["C", "1a", 0.3213, 0.0815, 0.5442], ["C", "1a", 0.4543, 0.375, 0.3407], ["C", "1a", 0.5173, 0.7413, 0.8248], ["C", "1a", 0.5323, 0.5092, 0.3223], ["C", "1a", 0.5361, 0.8186, 0.9799], ["C", "1a", 0.5779, 0.5099, 0.838], ["C", "1a", 0.5749, 0.741, 0.0622], ["C", "1a", 0.5966, 0.5819, 0.9882], ["C", "1a", 0.5931, 0.8211, 0.2261], ["C", "1a", 0.7423, 0.502, 0.3132], ["C", "1a", 0.879, 0.0999, 0.6952], ["C", "1a", 0.9891, 0.7441, 0.7718], ["C", "1a", 1.0081, 0.5901, 0.7091], ["H", "1a", 0.0155, -0.019, 0.4539], ["H", "1a", 0.0652, 0.404, 0.7414], ["H", "1a", 0.0209, 0.0503, 0.1205], ["H", "1a", 0.0459, 0.6808, 0.3565], ["H", "1a", 0.0776, 0.8169, 0.134], ["H", "1a", 0.1199, 0.4035, 0.9687], ["H", "1a", 0.127, 0.5789, 0.136], ["H", "1a", 0.1332, 0.2622, 0.5088], ["H", "1a", 0.1104, 0.0678, 0.9865], ["H", "1a", 0.1321, -0.0119, 0.6944], ["H", "1a", 0.2542, 0.7736, 0.3999], ["H", "1a", 0.3481, 0.208, 0.8574], ["H", "1a", 0.4352, 0.4955, 0.2146], ["H", "1a", 0.4512, 0.2646, 0.2403], ["H", "1a", 0.4717, 0.7511, 0.6291], ["H", "1a", 0.4826, 0.9278, 0.7897], ["H", "1a", 0.4656, 0.7736, 0.2419], ["H", "1a", 0.5291, 0.529, 0.6467], ["H", "1a", 0.5196, 0.9407, 0.0323], ["H", "1a", 0.5315, 0.2951, 0.4818], ["H", "1a", 0.5947, 0.3893, 0.7734], ["H", "1a", 0.6002, 0.9476, 0.2741], ["H", "1a", 0.6048, 0.984, 0.5823], ["H", "1a", 0.6304, 0.5171, 0.0489], ["H", "1a", 0.631, 0.2381, 0.0248], ["H", "1a", 0.666, 0.7144, 0.4807], ["H", "1a", 0.6528, 0.1822, 0.8651], ["H", "1a", 0.7247, 0.7992, 0.2912], ["H", "1a", 0.8552, 0.0167, 0.9452], ["H", "1a", 0.9533, 0.7968, 0.6999], ["H", "1a", 0.9789, 0.372, 0.2165], ["H", "1a", 0.9918, 0.5168, 0.5908], ["O", "1a", 0.0448, 0.2229, 0.5457], ["O", "1a", 0.1214, 0.3598, 0.2119], ["O", "1a", 0.1302, 0.722, 0.3175], ["O", "1a", 0.1968, 0.4202, 0.4559], ["O", "1a", 0.2141, 0.2314, 0.8262], ["O", "1a", 0.3911, 0.1662, 0.5035], ["O", "1a", 0.4067, 0.9844, 0.5772], ["O", "1a", 0.5313, 0.6558, 0.4442], ["O", "1a", 0.5659, 0.1646, 0.9163], ["O", "1a", 0.5796, 0.3855, 0.4749], ["O", "1a", 0.7561, 0.972, 0.5874], ["O", "1a", 0.7681, 0.3782, 0.2075], ["O", "1a", 0.8315, 0.214, 0.7888], ["O", "1a", 0.8702, 0.621, 0.4085], ["N", "1a", 0.0517, 0.5199, 0.7955], ["N", "1a", 0.1205, 0.5208, 0.0244], ["N", "1a", 0.4796, 0.8103, 0.7398], ["N", "1a", 0.5388, 0.5887, 0.7597]], "relaxed_in": "r²SCAN+rVV10", "starting_structure": "a measured one from the Crystallography Open Database"}, "ground_state": {"method": "r²SCAN+rVV10", "program": "our DFT code", "energy_above_hull_meV_per_atom": 149, "magnetic_order": "none"}, "notes_on_the_results": {"notes": ["Charges from +2 to −2 were calculated, in a supercell of 140 atoms whose images lie 10.5 Å apart. There, at one mean-value k-point, away from Γ, VASP relaxed 19 defect structures with PBEsol, and then, with r²SCAN+rVV10, the best at each charge that the defect held. A relaxation stops, often at its first step in the second functional, once it is predicted to gain under 4 meV more in the first or 8 meV in the second, and that gain is counted. One that runs out of steps may have up to 50 meV left. The size correction (after Kumagai and Oba) uses a static permittivity of 3.9 to 4.3 by axis. Of three sites it is on the one that is lowest at a charge of 0, by 0.35 and 0.46 eV in PBEsol. Its other charges were started only there, and on another site its levels may differ. Of the 14 sites that O has, only three were calculated.", "The band edges are HSE06's, by our DFT code, 4.1 eV apart. Aligned by the mean electrostatic potential, HSE06's valence-band top lies 0.41 eV below r²SCAN+rVV10's, and its conduction-band bottom 0.41 eV above r²SCAN+rVV10's, whose gap is 3.33 eV with the supercell's settings. Unless it is said below, a deep level stays put while those edges move, so its depth changes by that edge's shift.", "The defect's levels aren't settled, since at a charge of +2 a run didn't finish or didn't settle.", "The study goes on without counting those runs of the defect, so none of the numbers below is settled. That leaves no calculated state at a charge of +2, though one there may be stable. It may lie far lower, so any formation energy below may be far too high, and any charge beyond those that were calculated is a guess. As the Fermi level rises through the gap, the defect's charge goes from +1 to 0, then −1. (+1/0) lies 1.04 eV above the valence-band top and 3.10 eV below the conduction-band bottom: its hole traps itself on a single S (one with 1 C neighbour). That comes from the closed shell's own orbital, counted from the band edge, which avoids the self-interaction that spreads such a carrier. This level moves with that edge, so HSE06's shift is no part of its depth. (0/−1) lies 3.98 eV above the valence-band top and 0.17 eV below the conduction-band bottom.", "At a charge of 0, it has 1 C at 1.69 Å, where O had 1 C at 1.24 Å, and lies 0.9 Å off the site. At a charge of −1, with one unpaired electron and 65% of the atoms' spin on one C, it has 1 C at 1.73 Å and 1 H at 1.99 Å, where O had 1 C at 1.24 Å and 1 H at 1.72 Å, and lies 0.9 Å off the site. At a charge of +1 the defect has the trapped hole. 76% of its orbital is on one S, with 14% on one O nearby. The S's bond to C, of 1.69 Å, lengthens by 0.03 Å. Farther out, one O at 3.39 Å moves most, by 0.68 Å.", "Formation energy, not settled: 0.40 eV with the Fermi level in mid-gap (−0.64 eV at the valence-band top and 0.24 eV at the conduction-band bottom), with chemical potentials, counted from the elements at 0 K, of −0.09 eV for S and −2.43 eV for O, in equilibrium with elemental C, solid H₂O from the Materials Project, solid (NH₄)₂CO₃·H₂O from OQMD, solid (NH₄)₂S₅ from the Materials Project and solid (NH₄)₂S from OQMD. By these energies the crystal can't form from H₂, N₂ and O₂ at 1000 K and 1 bar (−0.71 eV for H, −1.03 eV for N and −1.10 eV for O), so, of the growths that its competing phases allow, the one that needs the least of those gases is taken, whether or not it is the best. Where the energy is below zero, the defect would form until it had moved the Fermi level. These energies put the crystal 149 meV per atom above its competing phases of other formulas, so it is taken as level with them, which narrows the chemical potentials' range or fixes them.", "At a charge of +1 the defect can capture an electron from the conduction-band bottom, which frees 3.10 eV. Its luminescence isn't settled, since its levels aren't, so these numbers are only for information. The atoms then move, by 3.7 amu^½ Å in mass-weighted distance, and give 0.94 eV to phonons, so the emission peaks at 2.16 eV. Of that relaxation, 0.29 eV is the correction for the cell's size, mostly for the ions' polarisation beyond it. The motion and its forces are only those within the cell. By the forces that set off that motion, the phonons' mean energy is 106 meV, and so the Huang–Rhys factor is 8.8. That makes the band 0.74 eV wide at half its height in the cold, and 0.76 eV at 300 K. The two states' parabolas cross 1.2 eV up, which is the classical barrier to capture without light. Any error in HSE06's gap passes into these energies.", "At a charge of +2 and −2 at least one starting structure didn't settle, or rearranged the whole cell, and is left out. (0/−1) lies inside r²SCAN+rVV10's own conduction band, and is in the gap only if it really stays put while that edge moves to HSE06's."], "on_the_method": {"known_error": "This sort of defect wasn't checked systematically, but donors' levels deeper than 0.1 eV were 0.4 eV from measured ones on average, and anion vacancies' 0.6 eV; formation energies were 0.5 eV off for Schottky and Frenkel pairs, nearly all in halides, and a like calculation of neutral oxygen vacancies was 0.8 eV off."}}, "run_times": {"this_property": ["Our DFT code, r²SCAN single point, 2 runs (70 atoms): 18 s (24 k-points) and 50 s (80 k-points) on 16 vCPUs (AMD EPYC).", "Our DFT code, r²SCAN single point with band energies, 2 runs (70 atoms, 24 k-points): 24 s (bands at 15 k-points) and 52 s (bands at 76 k-points) on 16 vCPUs (AMD EPYC).", "Our DFT code, HSE06 single point with band energies (70 atoms, 12 k-points, bands at 2 k-points): 5.4 min on 32 vCPUs (Intel Xeon).", "Our DFT code, r²SCAN single point with band energies (70 atoms, 36 k-points, bands at 4 k-points): 46 s on 16 vCPUs (Intel Xeon).", "Our DFT code, r²SCAN DFPT Γ-point phonons, permittivity and Born charges with their ground state (70 atoms, 24 k-points, further k-points of its own for the field's response): 13 min on 16 vCPUs (Intel Xeon).", "pydefect, finite-size charge corrections, 44 runs: 2 to 14 s each on 4 vCPUs, summing to 3.3 min.", "Its runs, timed or not, include those on the perfect crystal, and any on an element, but not those behind its hull of competing phases."]}}